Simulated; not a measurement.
{"formula": "Ba2SnBi2", "space_group": "Cmc2_1", "property": "effective masses", "method": {"name": "r²SCAN+rVV10 without spin–orbit coupling or phonons, as the bare bands' conductivity masses, averaged over each edge's carriers at 300 K", "program": "The DFT code and BoltzTraP2 26.3.1", "known_error": "In our tests on two lead chalcogenides, of whose gaps spin–orbit coupling takes much, masses without it were about four times the measured ones or more."}, "notes": ["A carrier's mass is the harmonic mean over directions.", "The distance to the next band is the least at one k-point, among the states within 0.1 eV of the edge.", "Coordinates of k are in the reciprocal axes of the conventional cell.", "The remaining notes are on the crystal's structure and ground state.", "Without spin–orbit coupling, the gap in r²SCAN+rVV10 of a compound of Pb, Bi or Po can be far wider than the real one, as it is in PbTe and Bi₂Te₃.", "With spin–orbit coupling a gap in r²SCAN+rVV10 is usually too narrow, so it needn't be nearer the real one than the gap without."], "caution": "Some of these results are doubtful; see the notes after them.", "values": {"electron_mass_mₑ": 0.33, "electron_masses_by_direction_mₑ": {"along a": 0.14, "along c": 0.62, "along b": 5.4}, "electron_density_of_states_mass_mₑ": 0.98, "effective_density_of_conduction_states_at_300_K_per_cm3": 2.4e+19, "conduction_bottom_at": "near k = (0, 0, 0.44)", "distance_to_the_next_conduction_band_eV": 0.0, "hole_mass_mₑ": 0.22, "hole_masses_by_direction_mₑ": {"along b": 0.15, "along a": 0.16, "along c": 1.0}, "hole_density_of_states_mass_mₑ": 0.42, "effective_density_of_valence_states_at_300_K_per_cm3": 6.9e+18, "valence_top_at": "near k = (0.09, 1, 0)", "distance_to_the_next_valence_band_eV": 0.43}, "structure": {"cell": {"a": 4.702, "b": 22.546, "c": 7.479}, "sites": [["Ba", "4a", 0, 0.0337, 0], ["Ba", "4a", 0, 0.1952, 0.3296], ["Sn", "4a", 0, 0.3927, 0.2105], ["Bi", "4a", 0, 0.1858, 0.8106], ["Bi", "4a", 0, 0.4205, 0.8276]], "relaxed_in": "r²SCAN+rVV10", "starting_structure": "a calculated one from the Alexandria database"}, "ground_state": {"method": "r²SCAN+rVV10", "program": "dft", "energy_above_hull_meV_per_atom": 36, "magnetic_order": "none"}, "notes_on_the_results": {"notes": ["Spin–orbit coupling, which is left out, takes much of HSE06's gap, so the real masses may be far from these, and even several times lighter.", "With spin–orbit coupling HSE06 leaves little or no gap, so the real crystal may be a semimetal without these band edges.", "The remaining notes are on the crystal's structure and ground state.", "Spin–orbit coupling takes the ground state's density of states at the Fermi level from 0.00 to 0.03 per eV per atom."]}, "run_times": {"this_property": ["r²SCAN+rVV10 single point with band energies, 6 runs (10 atoms, 60 k-points): from 15 s (bands at 236 k-points) to 51 s (bands at 320 k-points) on 16 vCPUs, summing to 3.2 min.", "BoltzTraP2, band interpolation and Boltzmann transport (10 atoms, 4 bands, 641 irreducible k-points): 18 s on 4 vCPUs (AMD EPYC).", "Together these used 52 vCPU-minutes."]}}